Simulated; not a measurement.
{"property": "binding energies and charge levels of a defect pair", "host": "β-Ga₂O₃", "formula": "Ga2O3", "space_group": "C2/m", "defect": "Ca on a site of Ga next to Mg on a site of Ga", "symbol": "Ca_Ga–Mg_Ga", "method": "The defects' values and the gaps are calculated by DFT, and not measured. The main ones are the hybrid HSE06's, with PBE0's and r²SCAN's beside them where those were obtained. The program is the DFT code (and for some runs version 0.2.0), a plane-wave PAW code, at 420 eV, with one mean-value k-point in each supercell. In every functional the cell is held at r²SCAN's lattice, and the host's sites and the distances between them are r²SCAN's. At each charge r²SCAN relaxed many starts in the small cell (sites, bonds made or broken, spins and random moves), and the best of those in the main cell. HSE06 then relaxed the best few at the charges that might be stable, with further starts where a carrier might settle on one atom. PBE0, whose gap is wider, relaxed HSE06's lowest states again. Charged cells have Kumagai and Oba's correction (Phys. Rev. B 89, 195205), by our own code, with the static permittivity. Band edges are the perfect crystal's in the same functional, a hybrid's from a coarse mesh plus r²SCAN's change to a fine one, and they aren't shifted to the measured gap. As a check of the size, r²SCAN's lowest structures were relaxed again in the large cell. There is no spin–orbit coupling, dispersion term or vibrational energy. Each run's spin is collinear and fixed. Open shells with no net spin were tried only on dangling bonds in a covalent crystal, or where some moments had turned over by themselves. Holes on separate anions were mostly tried only with parallel spins, so their net spin is undecided.", "known_error": "Against 60 measured levels of pairs, most of them in Si and none a deep one in an oxide, this method's HSE06 missed by 0.09 eV on average and by at most 0.42, so close levels or spins may be in the wrong order, and 14 of the 60 came out metastable or at or beyond a band's edge. Against 18 measured binding energies HSE06 missed by 0.21 eV on average and by at most 0.74, nearly always binding too strongly. Other functionals' values weren't checked against measurements. Levels in wide-gap oxides and nitrides are probably less sure, since they move with the share of exact exchange. The large cell moved about 95% of r²SCAN's levels and bindings by 0.09 eV or less, though it tends to move a layered host's further. Searching 61 defects again, with three times the random moves, found a lower state in HSE06 for 5 of them, by 0.2 to 0.5 eV, and at 7 of 183 stable charges.", "definitions": "The two parts are nearest neighbours of their kinds of site, and an interstitial lies beside its partner or on an atom beside it. A binding energy is the separate parts' energy less the pair's, so it's positive where they attract. At a fixed charge the parts share it in the cheapest way that their counted states allow, which may leave a hole (h⁺) or an electron (e⁻) to the crystal. At a given Fermi level each has its own stable charge, and electrons come and go at that level. A neutral defect is the lowest of its neutral state and its charged ones with their carriers given to the crystal, at the band's edge or self-trapped. Each charge has the lowest sites, shape and spin that were found for it, so a level may join states on unlike sites. Levels are thermodynamic. Stable charges, structures and unlabelled values are HSE06's. A level at or just beyond an edge is of a localised state, and may lie inside the real gap, above all where HSE06's is too narrow. Another functional's values are for the same charges, from its own valence band, and may lie outside its own gap. They're left out where no such state was obtained in it, or its lowest isn't counted. A state isn't counted if a carrier has over 30% of its weight spread on the far half of the atoms, so shallow, hydrogen-like levels are missing, and such a donor or acceptor shows as charged across the gap. Nor is one in which the host breaks down at an extreme charge, by joining its anions with more holes than the parts bring or by further atoms leaving their sites, though most that have a milder charge's shape do count, as do most pairs with v_O at +2. Such states weren't searched in full. A state's energy is its cell's less the perfect cell's, with its electrons exchanged at the valence band's top and no reservoir for its atoms. Its nearest atoms are in Å from its middle. An atom's moment is the spin in its share of the cell, which can be a neighbour's dangling bond's. A small v is a vacancy.", "notes_with_values_in_HSE06_unless_they_name_another_method": ["Some of these results are doubtful; see the notes after them."], "band_gap_eV": {"HSE06": 4.18, "PBE0": 4.9, "r2SCAN": 3.03}, "binding_energies": {"at_fixed_charge": [{"reaction": "Ca_Ga(+1) + Mg_Ga(0) → Ca_Ga–Mg_Ga(+1)", "binding_eV": {"HSE06": 0.4, "PBE0": 0.4, "r2SCAN": 0.48, "r2SCAN_in_the_large_cell": 0.5}}, {"reaction": "Ca_Ga(0) + Mg_Ga(0) → Ca_Ga–Mg_Ga(0)", "binding_eV": {"HSE06": 0.18, "PBE0": 0.17, "r2SCAN": -0.11, "r2SCAN_in_the_large_cell": -0.12}}, {"reaction": "Ca_Ga(-1) + Mg_Ga(0) → Ca_Ga–Mg_Ga(-1)", "binding_eV": {"HSE06": -0.09, "PBE0": -0.09, "r2SCAN": -0.09, "r2SCAN_in_the_large_cell": -0.1}}, {"reaction": "Ca_Ga(-1) + Mg_Ga(-1) → Ca_Ga–Mg_Ga(-2)", "binding_eV": {"HSE06": -0.46, "PBE0": -0.46, "r2SCAN": -0.45, "r2SCAN_in_the_large_cell": -0.45}}], "by_fermi_level_in_HSE06": [{"fermi_level": "the host's own trapped hole's", "reaction": "Ca_Ga(+1) + Mg_Ga(+1) + e⁻ → Ca_Ga–Mg_Ga(+1)", "doubt": "Undecided, since in HSE06 it would move by +0.6 eV with the rearranged states that aren't counted.", "binding_eV": {"HSE06": 0.25}}, {"fermi_level": "mid-gap", "reaction": "Ca_Ga(-1) + Mg_Ga(-1) → Ca_Ga–Mg_Ga(-2)", "binding_eV": {"HSE06": -0.46}}, {"fermi_level": "the conduction band's bottom", "reaction": "Ca_Ga(-1) + Mg_Ga(-1) → Ca_Ga–Mg_Ga(-2)", "binding_eV": {"HSE06": -0.46}}], "between_neutral_defects_in_HSE06": {"binding_eV": {"HSE06": 0.18}, "with_their_carriers_in_the_crystal": []}}, "stable_charges_in_HSE06": [1, 0, -1, -2], "charge_transition_levels": [{"transition": "(+1/0)", "above_valence_band_eV": {"HSE06": 0.67, "PBE0": 1.05, "r2SCAN": -0.08, "r2SCAN_in_the_large_cell": -0.05}, "below_conduction_band_in_HSE06_eV": 3.52}, {"transition": "(0/-1)", "above_valence_band_eV": {"HSE06": 1.04, "PBE0": 1.42, "r2SCAN": 0.18, "r2SCAN_in_the_large_cell": 0.19}, "below_conduction_band_in_HSE06_eV": 3.14}, {"transition": "(-1/-2)", "above_valence_band_eV": {"HSE06": 1.15, "PBE0": 1.54, "r2SCAN": 0.59, "r2SCAN_in_the_large_cell": 0.6}, "below_conduction_band_in_HSE06_eV": 3.03}], "parts_alone": {"Ca_Ga": {"stable_charges_in_HSE06": [1, 0, -1], "charge_transition_levels": [{"transition": "(+1/0)", "above_valence_band_eV": {"HSE06": 0.45, "PBE0": 0.83, "r2SCAN": -0.67, "r2SCAN_in_the_large_cell": -0.66}, "below_conduction_band_in_HSE06_eV": 3.74}, {"transition": "(0/-1)", "above_valence_band_eV": {"HSE06": 0.77, "PBE0": 1.15, "r2SCAN": 0.2, "r2SCAN_in_the_large_cell": 0.21}, "below_conduction_band_in_HSE06_eV": 3.42}]}, "Mg_Ga": {"stable_charges_in_HSE06": [1, 0, -1], "charge_transition_levels": [{"transition": "(+1/0)", "above_valence_band_eV": {"HSE06": 0.39, "PBE0": 0.77}, "below_conduction_band_in_HSE06_eV": 3.79}, {"transition": "(0/-1)", "above_valence_band_eV": {"HSE06": 0.79, "PBE0": 1.18, "r2SCAN": 0.24, "r2SCAN_in_the_large_cell": 0.24}, "below_conduction_band_in_HSE06_eV": 3.4}]}}, "states": [{"method": "HSE06", "charge": 1, "stable_for_fermi_levels_eV": [0.0, 0.67], "net_spin_μB": 1, "structure": "One Mg lies on a 4-fold site of Ga, with 4 O at 1.86 to 2.09 Å. One Ca lies on a 6-fold site of Ga, with 6 O at 2.17 to 2.32 Å. Those two atoms are 3.59 Å apart. Of the host's other atoms, these have drawn together: O–O from 2.81 to 1.46 Å. Its largest moments, in μB, are 0.75 on O.", "energy_eV": {"HSE06": 3826.376}, "of_which_Kumagai_Oba_correction_eV": 0.15, "nearest_atoms": ["Mg -1.61 -0.77 -0.20", "Ca 1.61 0.77 0.20", "O -1.75 -0.75 -2.06", "O -2.88 -0.72 1.19", "O -0.41 -2.32 0.19", "O -0.64 0.82 0.75", "O 1.91 -1.06 -0.91", "O 2.00 2.58 -0.92", "O 3.62 0.76 1.15", "O 1.47 -0.91 1.79", "O 1.44 2.45 1.80", "O -0.82 0.80 2.20"], "next_state_found": {"method": "HSE06", "higher_by_eV": {"HSE06": 0.11}, "net_spin_μB": 1, "structure": "One Mg lies on a 4-fold site of Ga, with 4 O at 1.89 to 2.11 Å. One Ca lies on a 6-fold site of Ga, with 6 O at 2.15 to 2.31 Å. Those two atoms are 3.55 Å apart. Of the host's other atoms, these have drawn together: O–O from 2.81 to 1.46 Å. Its largest moments, in μB, are 0.81 on O."}}, {"method": "HSE06", "charge": 0, "stable_for_fermi_levels_eV": [0.67, 1.04], "net_spin_μB": 0, "structure": "One Mg lies on a 4-fold site of Ga, with 4 O at 1.89 to 2.11 Å. One Ca lies on a 6-fold site of Ga, with 6 O at 2.17 to 2.33 Å. Those two atoms are 3.54 Å apart. Of the host's other atoms, these have drawn together: O–O from 2.81 to 1.46 Å.", "energy_eV": {"HSE06": 3827.043}, "of_which_Kumagai_Oba_correction_eV": 0, "nearest_atoms": ["Mg -1.56 -0.80 -0.20", "Ca 1.56 0.80 0.20", "O -1.84 -0.69 -2.06", "O -0.38 -2.27 0.05", "O -2.89 -0.68 1.17", "O -0.68 0.87 0.75", "O 1.99 -1.00 -0.93", "O 1.96 2.62 -0.92", "O 3.57 0.81 1.15", "O 1.40 -0.85 1.80", "O 1.40 2.50 1.79", "O -0.87 0.86 2.20"], "next_state_found": {"method": "HSE06", "higher_by_eV": {"HSE06": 0.17}, "net_spin_μB": 2, "structure": "One Mg lies 0.40 Å from a 4-fold site of Ga, with 4 O at 1.85 to 2.02 Å. One Ca lies on a 6-fold site of Ga, with 6 O at 2.18 to 2.31 Å. Those two atoms are 3.70 Å apart. Its largest moments, in μB, are 0.82 on O and 0.77 on O."}}, {"method": "HSE06", "charge": -1, "stable_for_fermi_levels_eV": [1.04, 1.15], "net_spin_μB": 1, "structure": "One Ca lies on a 6-fold site of Ga, with 6 O at 2.16 to 2.33 Å. One Mg lies on a 6-fold site of Ga, with 6 O at 1.97 to 2.18 Å. Those two atoms are 3.09 Å apart. Its largest moments, in μB, are 0.86 on O.", "energy_eV": {"HSE06": 3828.082}, "of_which_Kumagai_Oba_correction_eV": 0.163, "nearest_atoms": ["Ca -0.89 -0.72 -1.04", "Mg 0.89 0.72 1.04", "O 2.80 0.81 1.50", "O -1.04 1.03 0.49", "O 0.44 -0.81 2.29", "O 1.19 -0.84 -0.23", "O 0.58 2.39 2.34", "O -3.02 -0.73 -1.40", "O 1.03 2.43 -0.31", "O -0.40 1.05 -2.27", "O -0.41 -2.50 -2.26", "O -1.02 -2.46 0.48"], "next_state_found": {"method": "HSE06", "higher_by_eV": {"HSE06": 0.06}, "net_spin_μB": 1, "structure": "One Ca lies on a 6-fold site of Ga, with 6 O at 2.16 to 2.33 Å. One Mg lies on a 6-fold site of Ga, with 6 O at 1.99 to 2.19 Å. Those two atoms are 3.17 Å apart. Its largest moments, in μB, are 0.86 on O."}}, {"method": "HSE06", "charge": -2, "stable_for_fermi_levels_eV": [1.15, 4.18], "net_spin_μB": 0, "structure": "One Ca lies on a 6-fold site of Ga, with 6 O at 2.17 to 2.32 Å. One Mg lies on a 6-fold site of Ga, with 6 O at 2.00 to 2.18 Å. Those two atoms are 3.16 Å apart.", "energy_eV": {"HSE06": 3829.233}, "of_which_Kumagai_Oba_correction_eV": 0.616, "nearest_atoms": ["Ca -0.86 -0.76 -1.09", "Mg 0.86 0.76 1.09", "O 2.83 0.76 1.46", "O 0.50 2.37 2.28", "O 0.44 -0.85 2.28", "O -1.06 0.95 0.41", "O 1.20 -0.85 -0.24", "O -3.01 -0.77 -1.42", "O 1.04 2.39 -0.35", "O -0.38 1.01 -2.31", "O -0.40 -2.55 -2.30", "O -1.01 -2.49 0.46"], "next_state_found": {"method": "HSE06", "higher_by_eV": {"HSE06": 0.07}, "net_spin_μB": 0, "structure": "One Ca lies on a 6-fold site of Ga, with 6 O at 2.17 to 2.33 Å. One Mg lies on a 6-fold site of Ga, with 6 O at 1.98 to 2.15 Å. Those two atoms are 3.05 Å apart."}}], "search": {"charges_tried": [-4, -3, -2, -1, 0, 1, 2], "r2SCAN_relaxations_in_the_small_cell": 415, "r2SCAN_relaxations_in_the_main_cell": 40, "HSE06_relaxations": 47}, "host_crystal": {"lattice": "relaxed in r²SCAN", "primitive_cell_Å": ["0.0000 3.0389 0.0000", "-1.3883 0.0000 5.6397", "6.1273 -1.5195 0.0024"], "atoms_Å": ["Ga 0.7000 0.0000 1.6630", "Ga 4.0390 1.5195 3.9792", "Ga 3.9246 0.0000 1.0480", "Ga 0.8144 1.5195 4.5941", "O 1.1667 0.0000 3.4363", "O 3.5723 1.5195 2.2059", "O 2.0360 0.0000 0.3591", "O 2.7030 1.5195 5.2830", "O 5.0319 0.0000 4.2674", "O -0.2929 1.5195 1.3748"], "static_permittivity_in_r2SCAN_xx_yy_zz": [10.2, 10.4, 12.2], "supercells": {"small": {"atoms": 80, "nearest_image_Å": 9.5}, "main": {"atoms": 170, "nearest_image_Å": 12.6, "matrix": [[-2, -2, -1], [-4, 1, 0], [1, -1, -2]], "k_point": [0.23, -0.188, -0.083]}, "large": {"atoms": 340, "nearest_image_Å": 16.3}}}, "notes_on_the_results": {"notes_with_values_in_HSE06_unless_they_name_another_method": ["Ca_Ga–Mg_Ga(+1) has more bonds between the host's anions than at -2, so its further holes may be held by the rearranged host as much as by the defect.", "Ca_Ga–Mg_Ga(+2) has a state in which atoms of the host have joined or left their sites to take the further holes, which isn't counted. It would lie under the less positive charges for a Fermi level below 0.78 eV.", "In HSE06 the host traps a hole by itself, 0.24 eV from the band's edge, so a further one that a defect holds no more than 0.05 eV deeper isn't counted."]}, "run_times": ["search of many r²SCAN relaxations, four at a time, in the small cell, 9 runs (80 atoms): 628 to 2,274 s each on 16 vCPUs (AMD EPYC).", "r²SCAN relaxation, in the main cell, 41 runs: 52 to 465 s each on 8 vCPUs (AMD EPYC, Intel Xeon).", "HSE06 band edges, in the primitive cell (10 atoms): 16 s on 32 vCPUs (AMD EPYC).", "r²SCAN band edges, in the primitive cell, 2 runs (10 atoms): 4 to 44 s each on 32 vCPUs (AMD EPYC).", "HSE06 relaxation, in the main cell, 48 runs: 7 to 31 s each on one H100.", "r²SCAN relaxation, in the large cell: 58 s on 32 vCPUs (AMD EPYC).", "r²SCAN relaxation, in the large cell, 5 runs: 7 to 14 s each on one H100.", "PBE0 relaxation, in the main cell, 6 runs: 6 to 14 s each on one H100.", "PBE0 band edges, in the primitive cell (10 atoms): 13 s on 32 vCPUs (AMD EPYC)."]}